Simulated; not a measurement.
{"material": "amorphous Sb₂₄Ge₁₈S₅₈", "nominal_atomic_percent": {"Ge": 18.0, "S": 58.0, "Sb": 24.0}, "how_its_cells_were_made": "A learned potential (a NEP) cooled 6 melts of about 100 atoms (starting temperature 1200 K) at 0.7 K/ps, under 0.3 GPa, and another, PET-MAD, annealed them. VASP, in r²SCAN+rVV10 without spin, then relaxed each glass's atoms and volume at 0 K. The melts were cooled under a load, which was chosen to bring six trial glasses near their measured densities. So fast a quench leaves more disorder than a real glass has, and the composition may really crystallise or unmix.", "cell": "Number 3 of 6. One cell's values scatter about the glass's.", "atoms_in_the_cell": {"Ge": 18, "S": 58, "Sb": 24}, "structure": {"method": "A learned potential's quench, last relaxed in r²SCAN+rVV10 by our DFT code.", "cubic_cell_side_angstrom": 14.133, "positions_angstrom": {"Ge": [[10.61, 11.66, 12.72], [0.41, 0.1, 8.41], [8.16, 2.63, 8.69], [0.58, 2.65, 12.94], [13.91, 0.21, 4.81], [10.6, 4.57, 6.97], [9.88, 6.74, 13.79], [13.32, 2.21, 6.2], [1.79, 3.25, 4.42], [9.18, 11.47, 9.53], [5.15, 5.53, 9.46], [0.91, 8.17, 9.35], [0.71, 9.17, 1.91], [2.11, 13.93, 11.6], [9.56, 10.84, 6.11], [4.51, 13.36, 14.07], [11.27, 9.56, 1.54], [12.81, 0.19, 11.43]], "S": [[12.65, 13.54, 9.37], [6.03, 3.49, 9.91], [2.03, 8.08, 3.3], [10.89, 10.71, 10.74], [0.02, 7.25, 5.91], [5.24, 1.9, 3.03], [1.67, 10.96, 1.04], [3.74, 12.53, 12.14], [0.24, 13.31, 12.66], [8.44, 4.59, 7.45], [0.23, 7.82, 0.24], [8.69, 11.66, 13.83], [0.03, 2.02, 0.88], [3.02, 5.76, 10.13], [11.06, 5.33, 12.59], [3.19, 9.15, 6.77], [10.43, 0.47, 3.88], [13.86, 7.67, 11.15], [8.09, 5.61, 0.47], [3.29, 3.71, 5.98], [9.29, 8.29, 12.35], [8.25, 4.11, 3.68], [11.12, 2.44, 6.69], [12.23, 10.77, 13.99], [11.18, 7.31, 1.35], [10.84, 5.91, 5.2], [6.46, 1.98, 6.1], [9.11, 9.79, 8.02], [3.21, 8.7, 12.45], [5.55, 11.68, 0.92], [9.7, 2.85, 10.37], [5.91, 0.92, 13.75], [2.23, 13.51, 9.44], [6.25, 6.78, 10.97], [7.05, 8.71, 1.25], [2.9, 0.16, 1.12], [2.35, 4.38, 2.57], [13.04, 2.4, 11.49], [14.06, 9.9, 8.34], [2.52, 1.96, 12.03], [10.48, 2.91, 0.98], [0.95, 4.8, 13.27], [5.43, 6.26, 7.39], [6.21, 10.05, 4.0], [0.45, 2.29, 8.09], [11.59, 11.74, 6.07], [7.23, 11.59, 10.54], [4.65, 12.86, 5.02], [12.95, 9.53, 3.09], [10.83, 13.91, 12.44], [11.84, 5.76, 8.43], [0.62, 13.07, 6.55], [5.54, 13.32, 8.27], [9.38, 13.53, 8.73], [9.57, 9.16, 4.64], [8.09, 12.42, 5.62], [1.84, 1.08, 4.12], [13.89, 4.01, 4.95]], "Sb": [[4.41, 0.64, 6.58], [7.26, 14.06, 9.85], [5.71, 7.61, 4.17], [6.86, 4.64, 12.15], [4.14, 2.29, 0.84], [8.21, 6.62, 2.8], [3.27, 6.61, 6.18], [9.22, 10.78, 2.74], [6.0, 11.22, 6.25], [11.78, 7.59, 6.74], [4.17, 7.93, 1.76], [3.47, 8.31, 10.1], [7.31, 9.59, 13.18], [11.72, 12.33, 3.7], [8.07, 2.77, 1.61], [3.87, 10.69, 2.5], [9.4, 5.23, 10.76], [1.1, 5.93, 7.95], [0.11, 4.45, 1.43], [0.82, 9.39, 12.58], [0.91, 9.66, 6.09], [8.35, 0.05, 2.55], [5.62, 3.75, 4.62], [10.91, 0.56, 1.33]]}}, "density": {"method": "The volume that VASP's r²SCAN+rVV10 gave after the learned potential's quench.", "known_error": "It was about 4% under the measured density in 32 chalcogenide glasses and films.", "g_per_cm3": 3.58}, "thermal_conductivity": {"method": "Calculated by the harmonic theory of Allen and Feldman, in r²SCAN+rVV10 without spin, by our plane-wave PAW DFT code. That relaxed the cell's atoms again at its volume, to 0.003 eV/Å, and found its force constants by perturbation theory, at 300 eV and Γ. They were interpolated to 4×4×4 wavevectors, with the long-ranged forces of the Born charges. A mode's diffusivity sums its couplings to the others by the heat flux, and we gave that sum's delta function a Gaussian's standard deviation of 0.53 meV, which is four spacings of the lower half of the modes. The modes have Bose–Einstein statistics, and the structure is frozen at every temperature. Anharmonicity, the long free paths of sound waves, any electrons' heat and a film's interfaces are left out.", "known_error": "It usually reads low, and it failed its check on changes. For about 35 chalcogenide glasses and films at room temperature, it gave a median of about 0.75 of the measured value, and 0.6 to 1.15 for eight in ten. Most bulk selenides read about 0.7, as did Ge₂Sb₂Te₅, the best-measured film, while one laboratory's films and two Te-rich glasses mostly read high. It followed the changes among bulk Ge–Ga–Se glasses, but among like tellurides it did worse than assuming none. Other temperatures are unchecked, and many such glasses soften or crystallise below 600 K.", "at_300_k_w_per_m_k": 0.164, "along_x_y_and_z_at_300_k_w_per_m_k": [0.158, 0.137, 0.195], "by_temperature_w_per_m_k": {"100 K": 0.134, "150 K": 0.149, "200 K": 0.157, "250 K": 0.161, "300 K": 0.164, "400 K": 0.166, "500 K": 0.168, "600 K": 0.169}}, "dielectric_response": {"method": "Perturbation theory in r²SCAN+rVV10 by our DFT code, on one shifted k-point, with the ions' part from the harmonic modes at Γ. One soft mode can dominate that part in a cell.", "known_error": "These weren't checked against measurements, and defect levels in a quenched cell's gap can inflate them. In 99 chalcogenide cells the electronic constant was a median 6% above that of a method in VASP, and the static one 9%.", "electronic_dielectric_constant": 6.79, "static_dielectric_constant": 13.7, "mean_born_charges_e": {"Ge": 2.53, "S": -1.76, "Sb": 2.36}}, "run_times": ["r²SCAN+rVV10 relaxation, perturbation theory with a field and Allen–Feldman sums in our DFT code (100 atoms): 662 s on 16 vCPUs (AMD EPYC)."]}